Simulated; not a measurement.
{"formula": "NiZn", "space_group": "Pm-3m", "property": "orbital make-up of the electronic states", "method": {"name": "r²SCAN, with Löwdin's projections of the states", "program": "our DFT code", "known_error": "In our tests on 61 crystals, our DFT code and VASP agreed within 0.05 eV on a centre and 1 point on a share nine times in ten, but another choice of orbitals often changes a share by 10 to 60% of itself, and typically moves a centre by 0.1 eV, or by 0.3 for an early metal's d and 0.7 for a metal's p."}, "notes": ["Our DFT code projects the states on free atoms' orbitals, made orthogonal by Löwdin's method, and our own script averages over energy, so counts and shares are approximate.", "A shell's centre is the mean energy of the middle 80% of its filled states, over all its element's atoms, and its marks are the means around their 10% and 90% points. Its count includes its share of the bonds, so a formally empty shell has one too.", "In our tests against measurement (in arXiv:1505.05245 and arXiv:2007.11150), r²SCAN put the d states of Zn and Cd 1.6 to 3.2 eV too high.", "Energies are from the Fermi level, and states are counted down to −12 eV, or −17 for Zn 3d. A shell may have gaps between its marks, so its centre is a mean and needn't be a level. Weight in a distant band can pull a mark far out, and the centre too.", "Densities of states are of both spins, and are converged to about 5%, except beside narrow peaks and in dips. Those at the Fermi level are averaged over about 0.1 eV, so beside a steep edge they take in its tail.", "The rest of the states lies in shells that aren't named, such as most elements' outer s, or in no orbital, as between the atoms. Most metals' empty p shells aren't projected on, so their neighbours' counts and shares take in part of that weight.", "The remaining notes are on the crystal's structure and ground state.", "A real form can lie above another if it is made at high pressure or temperature. DFT can also misrank two forms, as r²SCAN puts rutile above anatase, and hcp Co above bcc."], "caution": "The crystal's structure or ground state is in some doubt; see the notes after the results.", "values": {"filled_shells": {"Ni 3d": {"electrons_per_atom": 9.1, "centre_eV": -1.91, "lower_mark_eV": -3.5, "upper_mark_eV": -1.0}, "Zn 3d": {"electrons_per_atom": 10.0, "centre_eV": -7.48, "lower_mark_eV": -8.0, "upper_mark_eV": -6.8}}, "states_at_the_fermi_level_per_eV_per_atom": 0.39, "mean_states_per_eV_per_atom_in_ranges_from_the_fermi_level": {"−1.5 to 0 eV": 1.16, "−0.3 to 0 eV": 0.36, "0 to 0.3 eV": 0.52, "0 to 1.5 eV": 0.36}, "shares_at_the_fermi_level_percent": {"Ni 3d": 61, "Zn 3d": 1, "the rest": 38}, "states_at_the_fermi_level_per_eV_per_atom_of_its_element": {"Ni 3d": 0.48, "Zn 3d": 0.009}}, "structure": {"cell": {"a": 2.85}, "sites": [["Ni", "1a", 0, 0, 0], ["Zn", "1b", 0.5, 0.5, 0.5]], "relaxed_in": "r²SCAN", "starting_structure": "a calculated one from the Materials Project"}, "ground_state": {"method": "r²SCAN", "program": "our DFT code", "energy_above_hull_meV_per_atom": 11, "magnetic_order": "ferromagnetic", "kind_of_order_is_decided_in_this_method": false}, "notes_on_the_results": {"notes": ["Within 1.5 eV of the Fermi level the density of states, per eV and atom and averaged over about 0.1 eV, is highest (3.25) at −1.30 eV. It stays above half of that from −2.28 to −1.07 eV. Within 1.5 eV of the Fermi level it is lowest (0.24) at the upper end of that range.", "The remaining notes are on the crystal's structure and ground state.", "The crystal lies 11 meV per atom above another structure of this formula, a measured one (COD 1538139) in space group P4/mmm.", "The magnetic order is undecided, since the lowest states are too close to rank with confidence. DFT often gives a metal weak moments that the real one lacks, so this one's may not be real."]}, "run_times": {"this_property": ["Our DFT code, r²SCAN single point with density of states, 3 runs (2 atoms, 23×23×23 k-mesh for the density of states, spin-polarised): from 16 s (12×12×12 k-mesh) to 22 s (19×19×19 k-mesh) on 4 vCPUs (AMD EPYC), summing to 58 s."]}}